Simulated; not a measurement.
{"formula": "C10H8Cl2F4Hg2O2", "space_group": "P-1", "property": "relaxed structure and formation energy", "method": {"name": "r²SCAN+rVV10", "program": "dft", "known_error": "On molecular and organic crystals with hydrogen in our tests, none with a Hubbard U, it put 14 formation energies 0.1 eV per atom below their measured enthalpies, and made volumes 5% too small, on average. Its competing phases and elements may have used any of our builds. Put on one zero, their energies agreed within 0.13 meV per atom in nine of ten, but about one magnetic run in fifty ended in another state."}, "notes": ["The values with spin–orbit coupling rest on a further run, with no atom moved. All the others leave it out.", "The hull is built from a list of measured and predicted phases of these elements, in the same method. Most of those were relaxed by a learned potential and then loosely by DFT, which in a few left the potential's cell as it was.", "The formation energy leaves out zero-point energy, which matters with so much hydrogen.", "The cohesive energy is relative to free atoms, and not to free molecules.", "An organic compound can lie far above the hull and still keep, since its bonds change only over high barriers.", "The groups are judged by their atoms' distances, and leave out bonds to metals.", "A label such as Hg1 counts that element's sites, in the structure's order.", "Our list of phases has no other structure of this formula, so none was compared.", "In a crystal of molecules, the gap in r²SCAN+rVV10 was typically 35 to 45% narrower than by G₀W₀ in our tests."], "caution": "Some of these results are doubtful; see the notes after them.", "values": {"formation_energy_eV_per_atom": -0.521, "energy_above_hull_meV_per_atom": 314, "cohesive_energy_eV_per_atom": 4.42, "band_gap_eV": 4.15, "gap_is_direct": false, "least_direct_gap_eV": 4.17, "density_g_per_cm3": 3.44, "volume_Å3_per_atom": 12.2, "magnetic_order": "none", "formation_energy_with_spin_orbit_eV_per_atom": -0.522, "band_gap_with_spin_orbit_eV": 4.14, "least_direct_gap_with_spin_orbit_eV": 4.16, "covalent_groups_of_non_metals_per_formula_unit": {"C4H8O2": 1, "C6F4": 1}, "dimensions_of_bonding": 0, "is_polar": false, "nearest_neighbours_Å": {"H–C": 1.09, "C–O": 1.23, "C–F": 1.33, "C–C": 1.38, "Hg–C": 2.06, "Hg–Cl": 2.33}, "neighbours": {"Hg1": "1 C at 2.06 Å, 2 Cl at 2.35 and 3.03 Å and 1 O at 2.83 Å [HgCCl₂O, with angles of 70 to 171°; 2 more C at 2.95 to 3.07 Å]", "Hg2": "1 C at 2.06 Å, 1 Cl at 2.33 Å (C–Hg–Cl 176°) and 1 O at 2.74 Å [HgCClO, flat, with angles of 82, 102 and 176°; 1 more O at 3.18 Å]", "H1, H2, H3, H4, H5, H6, H7 and H8": "1 C at 1.09 Å", "C1": "2 H at 1.09 Å (110° apart), 1 O at 1.45 Å and 1 C at 1.50 Å (O–C–C 106°)", "C2 and C8": "3 H at 1.09 Å and 1 C at 1.49 to 1.50 Å", "C3": "2 O at 1.23 and 1.32 Å (124° apart) and 1 C at 1.49 Å", "C4, C5, C6 and C10": "1 F at 1.33 to 1.35 Å and 2 C at 1.38 to 1.39 Å", "C7 and C9": "2 C at 1.38 to 1.40 Å (119° apart) and 1 Hg at 2.06 Å", "O1": "2 C at 1.32 and 1.45 Å (119° apart)", "O2": "1 C at 1.23 Å and 2 Hg at 2.74 and 2.83 Å", "Cl1": "1 Hg at 2.35 Å", "Cl2": "2 Hg at 2.33 and 3.03 Å (116° apart)", "F1, F2, F3 and F4": "1 C at 1.33 to 1.35 Å"}, "shortest_distances_of_other_pairs_Å": {"Hg–F": 3.03, "Hg–Hg": 3.78}, "lowest_mixture_of_other_formulas": [{"formula": "(H3O)(HF)F", "space_group": "P2_1/c", "share_of_atoms": 0.5, "formation_energy_eV_per_atom": -1.46, "structure_is_from": "the Materials Project"}, {"formula": "C", "share_of_atoms": 0.357}, {"formula": "HgCl", "space_group": "I4/mmm", "share_of_atoms": 0.143, "formation_energy_eV_per_atom": -0.738, "structure_is_from": "the Materials Project"}], "energy_above_that_mixture_meV_per_atom": 314}, "structure": {"cell": {"a": 7.491, "b": 9.742, "c": 10.852, "alpha": 70.33, "beta": 88.86, "gamma": 67.39}, "sites": [["Hg", "2i", 0.1154, 0.272, 0.1263], ["Hg", "2i", 0.3623, 0.8875, 0.9436], ["H", "2i", -0.0049, 0.7634, 0.187], ["H", "2i", 0.1577, 0.5493, 0.475], ["H", "2i", 0.1113, 0.1978, 0.6734], ["H", "2i", 0.25, 0.6865, 0.3742], ["H", "2i", 0.2645, 0.5219, 0.3325], ["H", "2i", 0.2429, 0.594, 0.7085], ["H", "2i", 0.4308, 0.4645, 0.8441], ["H", "2i", 0.5498, 0.5586, 0.3121], ["C", "2i", 0.019, 0.29, 0.7097], ["C", "2i", 0.1755, 0.6101, 0.3739], ["C", "2i", 0.2516, 0.3597, 0.7941], ["C", "2i", 0.3043, 0.876, 0.6814], ["C", "2i", 0.3223, 0.215, 0.3792], ["C", "2i", 0.3396, 0.8584, 0.5605], ["C", "2i", 0.3569, 0.1997, 0.2578], ["C", "2i", 0.3499, 0.4727, 0.758], ["C", "2i", 0.4515, 0.8486, 0.7729], ["C", "2i", 0.471, 0.1879, 0.4702], ["O", "2i", 0.1172, 0.3961, 0.6981], ["O", "2i", 0.291, 0.2456, 0.8975], ["Cl", "2i", 0.1786, 0.612, 0.0141], ["Cl", "2i", 0.2391, 0.9352, 0.131], ["F", "2i", 0.1182, 0.9199, 0.7075], ["F", "2i", 0.141, 0.2575, 0.4141], ["F", "2i", 0.1945, 0.8863, 0.4745], ["F", "2i", 0.4344, 0.2052, 0.586]], "relaxed_in": "r²SCAN+rVV10", "before_relaxation": {"source": "a measured one from the Crystallography Open Database", "space_group": "P-1", "cell": {"a": 7.2, "b": 10.03, "c": 11.485, "alpha": 69.28, "beta": 88.98, "gamma": 72.31}, "sites": [["Hg", "2i", 0.1221, 0.2768, 0.1126], ["Hg", "2i", 0.3548, 0.8939, 0.9423], ["H", "2i", 0.0134, 0.7265, 0.1973], ["H", "2i", 0.0694, 0.6226, 0.4643], ["H", "2i", 0.1229, 0.1896, 0.7208], ["H", "2i", 0.2017, 0.7085, 0.3736], ["H", "2i", 0.2084, 0.545, 0.3803], ["H", "2i", 0.3453, 0.5494, 0.677], ["H", "2i", 0.3914, 0.5192, 0.8215], ["H", "2i", 0.4648, 0.5837, 0.2434], ["C", "2i", 0.0405, 0.2886, 0.7208], ["C", "2i", 0.1242, 0.6406, 0.3835], ["C", "2i", 0.2814, 0.366, 0.795], ["C", "2i", 0.2953, 0.8864, 0.6903], ["C", "2i", 0.3252, 0.2206, 0.3511], ["C", "2i", 0.3347, 0.8691, 0.578], ["C", "2i", 0.3626, 0.2026, 0.2395], ["C", "2i", 0.3984, 0.4718, 0.7595], ["C", "2i", 0.4413, 0.8545, 0.7832], ["C", "2i", 0.4725, 0.186, 0.4447], ["O", "2i", 0.1584, 0.3906, 0.6998], ["O", "2i", 0.2999, 0.2674, 0.8966], ["Cl", "2i", 0.1745, 0.6158, 0.0113], ["Cl", "2i", 0.2424, 0.9476, 0.1155], ["F", "2i", 0.104, 0.9395, 0.7087], ["F", "2i", 0.1398, 0.2751, 0.3767], ["F", "2i", 0.1889, 0.902, 0.4907], ["F", "2i", 0.4342, 0.2056, 0.5522]]}}, "measured": ["The calculation began from the structure of COD 4500960 (Yakovenko et al., Crystal Growth & Design, 2011, doi:10.1021/cg200547k)."], "notes_on_the_results": {"notes": ["DFT reaches this structure both by itself and after a learned potential has taken the relaxation's first steps. No distortion of lower symmetry was looked for, except any that an order of spins or orbitals brings, so the crystal may be unstable against one.", "The crystal's relaxation moved far from the starting structure.", "Its volume ends 7% smaller than in the measured structure from which it began. The calculation leaves out thermal and zero-point expansion.", "Through its 1 O and 2 Cl, Hg1 shares corners with 2 Hg (Hg–O/Cl–Hg 86 to 116°). Through its 1 O and 1 Cl, Hg2 shares corners with 2 Hg (Hg–O/Cl–Hg 86 to 116°). That count leaves out C and F.", "The strongest bonds, judged by their lengths, form separate Hg₂C₆Cl₂F₄ and C₄H₈O₂ groups, and the shortest contact between those is H–H at 2.29 Å. That joins two of one kind of part, and not parts of different kinds. Between atoms other than H it is F–F at 2.69 Å.", "The formation energy is relative to solid Hg, H₂ molecules, graphite, O₂ molecules, Cl₂ molecules and F₂ molecules.", "No moments survive from a start with parallel spins.", "The band gap is indirect, from the zone-boundary point k = (0.5, 0, −0.5) to a point near k = (−0.1, 0.04, 0.43). The least direct gap lies at a point near k = (0.15, 0.02, −0.46). Here k is in the reciprocal axes of the conventional cell."]}, "run_times": {"relaxation_and_ground_state": ["The learned potential PET-MAD, first guess at the structure, which DFT may not use (56 atoms): 54 s on 4 vCPUs (AMD EPYC).", "r²SCAN+rVV10 single point, 3 runs (56 atoms): from 8 s (12 k-points) to 32 s (18 k-points, spin-polarised) on 16 vCPUs (Intel Xeon), summing to 70 s.", "r²SCAN+rVV10 relaxation, 5 runs (56 atoms): from 31 s (18 k-points, 2 steps) to 2.9 min (18 k-points, 23 steps) on 16 vCPUs (Intel Xeon), summing to 8.2 min.", "r²SCAN+rVV10 single point with band energies, 4 runs (56 atoms, 18 k-points): from 25 s (bands at 30 k-points) to 62 s (bands at 78 k-points) on 16 vCPUs (Intel Xeon), summing to 2.9 min.", "r²SCAN+rVV10+SOC single point with band energies (56 atoms, 12 k-points, bands at 16 k-points): 46 s on 16 vCPUs (Intel Xeon).", "Together these used 3.5 vCPU-hours."]}}